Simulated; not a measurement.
{"formula": "RbNa3Cu2P2", "space_group": "Pm", "property": "Bader charges", "method": {"name": "r²SCAN, with Bader's analysis of the density", "program": "our DFT code", "known_error": "In our tests on over 100 crystals, our DFT code's and VASP's mean charges of an element differed by 0.01 e in the median, and by about 0.3 e at most, in perchlorates, where our DFT code's match a calculation with all the electrons."}, "notes": ["A Bader charge is not an oxidation state: in a salt it's usually smaller, and in an alloy it also counts how the atoms share the space.", "Our own script averages the atoms' charges, and gives any maximum of the density on a bond between two like atoms of a non-metal or metalloid to those atoms."], "values": {"mean_charges_e": {"Rb": 0.68, "Na": 0.82, "Cu": -0.1, "P": -1.46}, "mean_basin_volumes_Å3": {"Rb": 26.1, "Na": 10.8, "Cu": 21.1, "P": 38.3}}, "structure": {"cell": {"a": 5.54, "b": 5.294, "c": 6.28, "beta": 105.9}, "sites": [["Rb", "1a", 0, 0, 0], ["Na", "1a", 0.3613, 0, 0.6753], ["Na", "1b", 0.1046, 0.5, 0.3768], ["Na", "1b", 0.746, 0.5, 0.6713], ["Cu", "2c", 0.5637, 0.2573, 0.1884], ["P", "1a", 0.777, 0, 0.4531], ["P", "1b", 0.3497, 0.5, 0.9108]], "relaxed_in": "r²SCAN", "starting_structure": "a calculated one from the Open Quantum Materials Database"}, "ground_state": {"method": "r²SCAN", "program": "our DFT code", "energy_above_hull_meV_per_atom": 54, "magnetic_order": "none"}, "notes_on_the_results": {"notes": ["The remaining notes are on the crystal's structure and ground state.", "At its size, the gap in r²SCAN is typically 20 to 40% too narrow, by our tests, and can be under half the real one."]}, "run_times": {"this_property": ["Our DFT code, r²SCAN single point with Bader charges (8 atoms, 210 k-points): 31 s on 4 vCPUs (Intel Xeon)."]}}